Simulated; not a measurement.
{"formula": "Y6In2ON", "space_group": "Fm-3m", "property": "Bader charges", "method": {"name": "r²SCAN, with Bader's analysis of the density", "program": "our DFT code", "known_error": "In our tests on over 100 crystals, our DFT code's and VASP's mean charges of an element differed by 0.01 e in the median, and by about 0.3 e at most, in perchlorates, where our DFT code's match a calculation with all the electrons."}, "notes": ["A Bader charge is not an oxidation state: in a salt it's usually smaller, and in an alloy it also counts how the atoms share the space.", "Our own script averages the atoms' charges, and gives any maximum of the density on a bond between two like atoms of a non-metal or metalloid to those atoms.", "Electrons between the atoms, as in an electride, count as an atom's unless the density has a maximum there."], "structure": {"cell": {"a": 9.579}, "sites": [["Y", "24e", 0.2523, 0, 0], ["In", "8c", 0.25, 0.25, 0.25], ["O", "4a", 0, 0, 0], ["N", "4b", 0.5, 0.5, 0.5]], "relaxed_in": "r²SCAN", "starting_structure": "a calculated one from the Alexandria database"}, "values": {"mean_charges_e": {"Y": 1.41, "In": -2.37, "O": -1.6, "N": -2.13}, "mean_basin_volumes_Å3": {"Y": 17.7, "In": 42.4, "O": 13.4, "N": 15.4}}, "ground_state": {"method": "r²SCAN", "program": "our DFT code", "energy_above_hull_meV_per_atom": 0, "magnetic_order": "none"}, "run_times": {"this_property": ["Our DFT code, r²SCAN single point with Bader charges (10 atoms, 432 k-points): 11 s on 4 vCPUs (AMD EPYC)."]}}